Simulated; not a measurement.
{"formula": "IrTe2", "space_group": "P-3m1", "property": "electron–phonon coupling and superconductivity", "method": {"name": "Harmonic phonons and their coupling to the electrons by linear response in r²SCAN, without spin–orbit coupling, and then the isotropic Eliashberg equations, with an assumed μ* of 0.13, the conventional value (arXiv:cond-mat/9604124), which we take at the phonons' root mean square energy", "program": "dft", "known_error": "In our tests on 39 superconductors it gave 0.3 to 5.5 times the measured transition temperature, and typically 1.3 times, on 20 its λ was typically 1.5 times the value inferred from experiment, and a few metals that hardly superconduct, or don't, got transitions of up to 12 K."}, "notes": ["The mesh of phonons stands for a supercell 12 Å wide. The electrons' smearing of 0.4 eV, with which the phonons were calculated, can hide a weak charge-density wave. For the sums over the Fermi surface, the phonons and their coupling were interpolated onto a much denser mesh.", "Spin–orbit coupling is left out, which may matter with Ir.", "Our own script gets the gap at 0 K, which is Δ and not 2Δ, from the isotropic transition by Mitrović's fit, the coherence length from that gap, and the penetration depth from λ and the plasma energy, as means over directions for a crystal without defects.", "The remaining notes are on the crystal's structure and ground state.", "A real form can lie above another if it is made at high pressure or temperature. DFT can also misrank two forms, as r²SCAN puts rutile above anatase, and hcp Co above bcc."], "caution": "Some of these results are doubtful; see the notes after them.", "structure": {"cell": {"a": 3.942, "c": 5.427}, "sites": [["Ir", "1a", 0, 0, 0], ["Te", "2d", "1/3", "2/3", 0.2519]], "relaxed_in": "r²SCAN+rVV10", "starting_structure": "a calculated one from the Materials Project"}, "values": {"electron_phonon_coupling_lambda": 0.91, "lambda_by_the_element_that_moves": {"Ir": 0.35, "Te": 0.55}, "three_lowest_branches_share_of_lambda_percent": 66, "most_strongly_coupled_share_of_the_zone_that_gives_half_of_lambda_percent": 35, "superconducting_temperature_K": 5.0, "superconducting_temperature_at_other_mu_star_K": {"0.10": 6.2, "0.16": 3.9}, "superconducting_temperature_anisotropic_K": 5.1, "superconducting_temperature_by_mcmillans_formula_K": 5.3, "superconducting_temperature_by_allen_and_dynes_formula_K": 5.6, "superconducting_gap_meV": 0.81, "gap_spread_percent": 30, "london_penetration_depth_nm": 57, "coherence_length_nm": 81, "sommerfeld_coefficient_with_phonon_enhancement_mJ_per_K2_per_mol_of_formula_units": 8.2, "states_of_both_spins_at_fermi_level_per_eV_per_atom": 0.61, "plasma_energy_eV": 4.8, "root_mean_square_fermi_speed_1e6_m_per_s": 0.6, "coupling_weighted_logarithmic_mean_phonon_energy_meV": 9.1, "coupling_weighted_root_mean_square_phonon_energy_meV": 12, "lambda_times_mean_square_phonon_energy_meV2": 130, "phonon_energy_below_which_half_of_lambda_lies_meV": 8.9, "highest_phonon_energy_meV": 21}, "measured": ["Measured on IrTe2 (C2/m): Sommerfeld coefficient 0.6 mJ/(K² mol of atoms) (at low temperatures, from the heat capacity, on a polycrystal).", "Measured: plasma energy 4.84 eV (roughly, in the basal plane, at 300 K, by optical reflectance, on a single crystal).", "Measured: plasma energy 4.84 eV (single crystal, in the basal plane, 300 K, reflectance)."], "ground_state": {"method": "r²SCAN+rVV10", "program": "dft", "energy_above_hull_meV_per_atom": 37, "magnetic_order": "none"}, "notes_on_the_results": {"notes": ["The values aren't for the structure given, but for the one to which it relaxes again in r²SCAN without dispersion forces, where its volume is 3.0% larger.", "The density of states is averaged over much less than 0.1 eV, and a mean over that range differs from it.", "The anisotropic transition temperature is from equations that let the gap vary over the Fermi surface, and follow the density of states away from the Fermi level. At a quarter of that temperature, the middle 90% of the states at the Fermi level have gaps of 0.67 to 0.91 meV, a spread of 30% of their mean.", "With an eighth of the points on the mesh for the Fermi surface, λ comes out within 1%, and the transition within 0.1 K. The full mesh's density of states is within 3% of the converged one. The phonons' own mesh wasn't refined. At q = (0.5, 0, 0) and q = (0.5, 0, 0.5) in the reciprocal axes of the cell that is given, where a distortion would double the primitive cell, the phonons are merely interpolated, so an instability there could be missed.", "The remaining notes are on the crystal's structure and ground state.", "The crystal lies 37 meV per atom above another structure of this formula, one from the Materials Project in space group C2/m."]}, "run_times": {"this_property": ["r²SCAN single point (3 atoms, 144 k-points): 6 s on 4 vCPUs (Intel Xeon).", "r²SCAN relaxation (3 atoms, 700 k-points, 5 steps): 16 s on 4 vCPUs (Intel Xeon).", "r²SCAN relaxation (3 atoms, 3,468 k-points, 5 steps): 10 s on 16 vCPUs (AMD EPYC).", "r²SCAN DFPT electron–phonon coupling with its ground state, Boltzmann resistivity and Eliashberg equations (3 atoms, 486 k-points, 18-point q-mesh, 9,216-point fine k- and q-mesh): 8.7 min on 16 vCPUs (AMD EPYC).", "Together these used 2.4 vCPU-hours."]}}